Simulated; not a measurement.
{"material": "amorphous SiO₂/largely crystalline HfO₂ with an oxide layer of 50% La and 50% Nb", "family": "dipole layers between amorphous silica and largely crystalline hafnia", "design": {"dopant": "La", "codopant": "Nb", "share": 50}, "added_cations_1e14_per_cm2": {"La": 3.63, "Nb": 3.63}, "method": "Learned potentials made this structure. NEP89 quenched the two films, and PET-MAD relaxed them, and then, with every mass set to 25 u, melted the middle of the stack at 5000 K, held it at 3200 K for 4.5 ps, cooled it to 1400 K in 9 ps and then to 100 K, and relaxed it. r²SCAN at 500 eV (PAW, Γ point, dipole correction) then relaxed it for up to 12 steps, towards 0.12 eV/Å. Atoms tagged 0 stayed where the potentials put them, and those tagged 2 moved as one body. The undoped stacks' and crystalline oxides' values were calculated beforehand in the DFT code, with the same PAW files. A threshold shift is the vacuum step of a blank, which is the same stack with a layer of HfO₂, less this stack's.", "check_against_measurements": "This method missed its check: for six elements, differences between mean shifts were 0.32 V off, where 0.25 was allowed and predicting no change gives 0.44. That supports a large change's direction, and not its size. The other quantities are unchecked. No measured shift was compared for Nb.", "limits": "There is no silicon channel, gate metal or fixed charge, and the layer was put at the interface by hand. The potentials have no explicit long-range electrostatics. PET-MAD's energies favour large dipoles more than r²SCAN's do, so it probably exaggerates differences between layers. The slab's free faces can set its gap. The melt's height is fixed by an assumed volume for each oxide, which the added thickness mostly repeats.", "note": "This is one small glass. Its step scatters from glass to glass by 0.6 to 1.2 V, depending on the layer, so only the mean of many is a prediction. A state's shares are as the DFT code divides it among the atoms, and another division would give other shares.", "zero_of_the_shifts": "The blank only adds HfO₂ to HfO₂, which should shift nothing, yet its vacuum step lies 0.26 ± 0.05 V from that of the stack with no layer, for an unknown cause. So the zero of these shifts is unsure by about that much, and those from the blank were mostly more negative than the measured ones.", "threshold_shift_of_all_cells_V": {"mean": -0.347, "standard_error": 0.067, "cells": 127, "mean_from_the_stack_with_no_layer": -0.077}, "r2SCAN": {"vacuum_step_hafnia_less_silica_eV": -1.545, "slab_gap_eV": 3.529, "highest_filled_state_shares": {"Si": 0.03, "O": 0.94, "Hf": 0.0, "La": 0.02, "Nb": 0.01}, "lowest_empty_state_shares": {"Si": 0.01, "O": 0.32, "Hf": 0.02, "La": 0.03, "Nb": 0.62}, "threshold_shift_V": -0.43, "largest_force_left_eV_per_angstrom": 0.073, "dopants": {"La": {"effective_coordination_number": 6.51, "oxygen_bond_angstrom": 2.491, "share_of_its_oxygens_on_Si": 0.55, "share_of_its_oxygens_on_Hf": 0.27}, "Nb": {"effective_coordination_number": 4.36, "oxygen_bond_angstrom": 1.915, "share_of_its_oxygens_on_Si": 0.11, "share_of_its_oxygens_on_Hf": 0.61}}, "Si_O_Si_bridges": 42, "oxygens_on_one_Si": 11, "O_O_bonds": 0}, "structure_from_the_learned_potentials": {"cell_angstrom": [10.5, 10.5, 30.0], "elements": "Si Si O O O Si O Si Si O O Si O O Si O O O O O O Si O O Si Si Si Si O O O Si O O O O Si O Si O O O O O Si O O O Si O O Si O Si O O Si O O O Si O Si O O O O O Si O Si O O O O Hf O Hf O Hf O O Hf O Hf Hf O O Hf O O O Hf O Hf O Hf O O O Hf O Hf O Hf Hf O Hf O O O O O O O O O O O O Hf O O O O Hf Hf O O Hf O O O Hf Hf Hf O Hf O O Hf O O O O La O La O O O Nb O O O O O O La O O La O Nb O O Nb Nb", "tags": "011011000100011110110110101111011001110111111100100100111010000011000100212111112222122221121212211111221112212111212121221212121222212221112211111111111111111111111111", "positions_angstrom": [[5.265, 9.789, 6.389], [8.462, 5.114, 8.997], [3.395, 7.856, 15.349], [4.364, 3.748, 6.794], [8.67, 5.355, 10.55], [1.996, 5.289, 12.584], [2.082, 4.79, 7.444], [4.171, 7.804, 8.402], [0.012, 1.104, 7.116], [1.765, 6.595, 16.877], [4.382, 6.175, 8.122], [0.307, 8.926, 6.124], [2.952, 1.602, 7.599], [6.76, 2.098, 13.075], [8.707, 8.006, 11.49], [7.125, 3.51, 15.261], [5.451, 5.806, 12.292], [5.263, 8.869, 7.766], [8.594, 3.931, 12.6], [9.9, 0.201, 14.421], [6.665, 4.502, 8.914], [3.253, 7.911, 11.385], [1.791, 2.94, 9.313], [0.81, 10.486, 6.228], [9.96, 0.221, 12.831], [8.231, 9.89, 6.361], [1.975, 8.066, 16.102], [5.968, 7.331, 12.495], [3.114, 4.228, 12.074], [9.052, 1.339, 12.12], [0.596, 0.721, 8.614], [6.014, 2.656, 14.411], [2.19, 5.413, 14.166], [3.448, 6.298, 5.753], [4.139, 8.991, 5.463], [9.25, 9.249, 12.399], [2.41, 0.149, 11.756], [7.508, 2.535, 10.501], [2.056, 1.378, 8.932], [2.426, 6.598, 11.728], [9.296, 8.157, 9.988], [0.928, 0.582, 12.261], [7.083, 7.818, 11.385], [5.245, 1.486, 15.182], [9.426, 5.176, 11.974], [3.575, 0.346, 12.822], [1.498, 8.148, 5.333], [10.365, 4.466, 8.921], [7.973, 2.497, 12.078], [6.758, 9.815, 5.702], [2.825, 8.132, 7.544], [6.198, 3.214, 9.799], [8.307, 6.558, 8.214], [2.994, 7.885, 5.936], [4.004, 7.946, 9.963], [2.731, 0.714, 10.232], [4.697, 4.354, 12.312], [8.932, 0.849, 6.753], [0.495, 4.873, 12.1], [9.318, 9.075, 5.435], [3.603, 5.219, 7.014], [0.397, 2.699, 7.005], [4.455, 2.186, 7.4], [5.073, 0.924, 6.563], [5.299, 3.548, 11.082], [9.192, 6.739, 12.489], [5.297, 2.321, 8.799], [10.45, 8.149, 7.543], [1.056, 3.74, 8.114], [4.545, 8.173, 12.371], [9.045, 8.014, 8.372], [8.076, 9.159, 7.794], [2.045, 5.79, 24.607], [3.709, 2.32, 18.766], [9.04, 5.79, 24.604], [9.016, 8.813, 19.262], [3.796, 7.694, 19.03], [3.784, 6.176, 20.523], [7.226, 7.729, 19.012], [7.306, 1.016, 20.61], [9.034, 2.981, 24.663], [2.039, 0.54, 24.613], [0.292, 1.832, 24.241], [0.295, 0.578, 22.658], [9.122, 3.526, 19.355], [9.047, 9.669, 23.144], [9.045, 0.541, 24.615], [0.291, 3.304, 22.855], [3.792, 7.08, 24.239], [5.458, 2.036, 20.694], [5.526, 9.976, 20.973], [5.542, 8.23, 24.666], [7.247, 6.208, 20.5], [5.538, 0.54, 24.6], [1.988, 8.767, 19.302], [7.3, 0.573, 22.657], [2.043, 4.418, 23.136], [9.079, 4.753, 20.953], [1.993, 4.713, 20.974], [2.075, 2.086, 20.747], [5.526, 3.52, 19.13], [3.749, 10.288, 19.027], [9.038, 4.415, 23.138], [7.278, 5.826, 22.657], [0.266, 6.254, 20.591], [3.763, 0.982, 20.644], [7.333, 6.38, 16.141], [5.535, 4.42, 23.14], [2.045, 2.982, 24.664], [7.259, 10.267, 19.004], [2.042, 8.232, 24.665], [0.284, 10.199, 18.99], [2.04, 10.0, 20.98], [1.743, 3.947, 16.828], [7.297, 8.55, 22.854], [9.129, 2.019, 20.85], [5.538, 5.788, 24.618], [9.021, 9.993, 20.959], [3.78, 0.571, 22.652], [0.392, 5.011, 18.96], [5.543, 9.662, 23.136], [5.535, 2.98, 24.664], [2.033, 7.262, 20.781], [3.794, 8.547, 22.846], [5.522, 7.276, 20.781], [3.787, 1.831, 24.233], [2.046, 3.57, 19.266], [3.79, 3.294, 22.839], [5.569, 4.719, 20.869], [7.292, 7.08, 24.241], [0.295, 8.55, 22.844], [0.297, 5.828, 22.652], [7.285, 3.3, 22.845], [0.316, 0.944, 20.551], [0.295, 7.084, 24.235], [2.044, 9.668, 23.138], [3.797, 5.824, 22.655], [5.506, 8.794, 19.297], [8.988, 7.277, 20.763], [2.09, 9.152, 17.307], [7.288, 1.834, 24.235], [9.048, 8.23, 24.667], [3.69, 4.847, 19.01], [5.285, 9.719, 17.135], [8.756, 1.443, 16.887], [4.842, 9.693, 14.391], [2.172, 9.059, 11.498], [8.78, 8.148, 14.965], [0.235, 7.68, 19.036], [2.823, 1.037, 16.272], [7.213, 10.049, 15.274], [4.261, 0.844, 17.357], [5.937, 1.725, 17.613], [9.171, 4.149, 17.291], [4.956, 3.819, 13.855], [0.329, 2.414, 18.97], [9.999, 5.91, 15.48], [7.342, 4.988, 18.853], [3.636, 5.385, 15.856], [7.38, 2.598, 19.296], [6.504, 7.806, 13.917], [0.42, 0.359, 16.481], [8.827, 9.279, 17.194], [0.359, 5.2, 16.875], [0.662, 8.565, 15.334], [5.497, 4.389, 17.175], [7.41, 0.269, 16.953], [7.333, 4.724, 16.727]]}, "structure_after_r2SCAN": {"cell_angstrom": [10.5, 10.5, 30.0], "elements": "Si Si O O O Si O Si Si O O Si O O Si O O O O O O Si O O Si Si Si Si O O O Si O O O O Si O Si O O O O O Si O O O Si O O Si O Si O O Si O O O Si O Si O O O O O Si O Si O O O O Hf O Hf O Hf O O Hf O Hf Hf O O Hf O O O Hf O Hf O Hf O O O Hf O Hf O Hf Hf O Hf O O O O O O O O O O O O Hf O O O O Hf Hf O O Hf O O O Hf Hf Hf O Hf O O Hf O O O O La O La O O O Nb O O O O O O La O O La O Nb O O Nb Nb", "tags": "011011000100011110110110101111011001110111111100100100111010000011000100212111112222122221121212211111221112212111212121221212121222212221112211111111111111111111111111", "positions_angstrom": [[5.265, 9.789, 6.389], [8.45, 5.112, 8.991], [3.307, 8.099, 15.385], [4.364, 3.748, 6.794], [8.648, 5.373, 10.539], [1.913, 5.392, 12.556], [2.082, 4.79, 7.444], [4.171, 7.804, 8.402], [0.012, 1.104, 7.116], [1.612, 6.925, 16.886], [4.382, 6.175, 8.122], [0.307, 8.926, 6.124], [2.952, 1.602, 7.599], [6.714, 2.194, 13.131], [8.616, 8.076, 11.459], [6.985, 3.806, 15.216], [5.37, 5.882, 12.267], [5.263, 8.869, 7.766], [8.493, 4.039, 12.638], [9.746, 0.335, 14.348], [6.665, 4.502, 8.914], [3.174, 7.966, 11.35], [1.796, 2.941, 9.307], [0.81, 10.486, 6.228], [9.869, 0.315, 12.762], [8.231, 9.89, 6.361], [1.868, 8.365, 16.092], [5.879, 7.416, 12.452], [3.005, 4.306, 12.052], [9.009, 1.471, 12.071], [0.596, 0.721, 8.614], [5.944, 2.84, 14.41], [2.155, 5.615, 14.119], [3.448, 6.298, 5.753], [4.139, 8.991, 5.463], [9.127, 9.355, 12.344], [2.344, 0.198, 11.75], [7.416, 2.595, 10.551], [2.056, 1.378, 8.932], [2.327, 6.652, 11.624], [9.267, 8.184, 9.984], [0.847, 0.627, 12.208], [6.992, 7.882, 11.328], [5.234, 1.657, 15.245], [9.342, 5.262, 11.992], [3.47, 0.421, 12.85], [1.498, 8.148, 5.333], [10.365, 4.466, 8.921], [7.905, 2.6, 12.108], [6.758, 9.815, 5.702], [2.825, 8.132, 7.544], [6.138, 3.255, 9.806], [8.307, 6.558, 8.214], [2.994, 7.885, 5.936], [3.969, 7.988, 9.952], [2.733, 0.734, 10.238], [4.59, 4.439, 12.272], [8.932, 0.849, 6.753], [0.404, 4.948, 12.152], [9.318, 9.075, 5.435], [3.603, 5.219, 7.014], [0.397, 2.699, 7.005], [4.455, 2.186, 7.4], [5.073, 0.924, 6.563], [5.186, 3.636, 11.037], [9.094, 6.83, 12.466], [5.297, 2.321, 8.799], [10.45, 8.149, 7.543], [1.056, 3.74, 8.114], [4.443, 8.233, 12.362], [9.045, 8.014, 8.372], [8.076, 9.159, 7.794], [1.905, 6.332, 24.543], [3.572, 2.751, 18.702], [8.901, 6.332, 24.54], [8.889, 9.274, 19.204], [3.665, 8.136, 18.972], [3.648, 6.652, 20.452], [7.09, 8.177, 18.944], [7.171, 1.474, 20.524], [8.894, 3.523, 24.599], [1.9, 1.082, 24.549], [0.152, 2.374, 24.177], [0.156, 1.12, 22.594], [8.979, 3.991, 19.355], [8.907, 10.211, 23.08], [8.906, 1.083, 24.551], [0.151, 3.846, 22.791], [3.653, 7.622, 24.175], [5.328, 2.517, 20.64], [5.407, 10.474, 20.893], [5.402, 8.772, 24.602], [7.113, 6.689, 20.427], [5.398, 1.082, 24.536], [1.865, 9.235, 19.252], [7.161, 1.115, 22.593], [1.904, 4.96, 23.072], [8.932, 5.263, 20.912], [1.849, 5.221, 20.899], [1.948, 2.573, 20.694], [5.391, 3.965, 19.103], [3.612, 10.717, 18.965], [8.898, 4.957, 23.074], [7.139, 6.368, 22.593], [0.138, 6.742, 20.516], [3.628, 1.452, 20.554], [7.259, 6.684, 16.101], [5.396, 4.962, 23.076], [1.905, 3.524, 24.6], [7.167, 10.708, 18.915], [1.903, 8.774, 24.601], [0.165, 10.663, 18.919], [1.904, 10.503, 20.918], [1.635, 4.281, 16.872], [7.157, 9.092, 22.79], [8.983, 2.508, 20.82], [5.398, 6.33, 24.554], [8.889, 10.494, 20.89], [3.641, 1.113, 22.588], [0.221, 5.472, 18.897], [5.404, 10.203, 23.072], [5.395, 3.522, 24.6], [1.904, 7.761, 20.729], [3.654, 9.088, 22.783], [5.387, 7.76, 20.727], [3.648, 2.373, 24.169], [1.916, 4.018, 19.206], [3.65, 3.836, 22.775], [5.432, 5.212, 20.819], [7.152, 7.621, 24.177], [0.156, 9.092, 22.78], [0.157, 6.369, 22.588], [7.145, 3.842, 22.781], [0.18, 1.425, 20.481], [0.156, 7.626, 24.171], [1.904, 10.21, 23.074], [3.657, 6.365, 22.592], [5.371, 9.244, 19.234], [8.853, 7.77, 20.696], [1.979, 9.52, 17.234], [7.148, 2.376, 24.171], [8.908, 8.772, 24.603], [3.575, 5.292, 18.949], [5.149, 10.07, 17.1], [8.563, 1.782, 16.645], [4.796, 9.801, 14.383], [2.101, 9.113, 11.48], [8.696, 8.412, 14.91], [0.115, 8.147, 18.977], [2.661, 1.509, 16.254], [7.081, 10.201, 15.216], [4.141, 1.242, 17.268], [5.8, 2.088, 17.607], [9.039, 4.477, 17.261], [4.827, 3.889, 13.804], [0.177, 2.878, 18.947], [9.916, 6.186, 15.4], [7.201, 5.424, 18.798], [3.501, 5.66, 15.889], [7.258, 3.033, 19.209], [6.424, 7.924, 13.856], [0.284, 0.667, 16.383], [8.731, 9.665, 17.134], [0.226, 5.515, 16.827], [0.587, 8.838, 15.268], [5.382, 4.729, 17.124], [7.248, 0.599, 16.835], [7.226, 5.031, 16.674]]}, "run_times": ["melt and quench of 2 cells with the learned potential PET-MAD, 64 runs (168 atoms): 2,417 to 5,120 s each on 4 vCPUs (AMD EPYC, Intel Xeon).", "r²SCAN relaxation, 127 runs (168 atoms): 125 to 1,059 s each on 16 vCPUs (AMD EPYC, Intel Xeon).", "HSE06 single point, 4 runs (168 atoms): 414 to 1,059 s each on 16 vCPUs (AMD EPYC, Intel Xeon)."]}